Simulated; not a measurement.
{"material": "amorphous SiO₂/largely crystalline HfO₂ with an oxide layer of 50% Li and 50% Sn, at 3.6×10¹⁴ cations/cm²", "family": "thinner and thicker dipole layers between amorphous silica and largely crystalline hafnia", "design": {"dopant": "Sn", "codopant": "Li", "share": 50, "cations": 4}, "added_cations_1e14_per_cm2": {"Li": 1.81, "Sn": 1.81}, "method": "Learned potentials made this structure. NEP89 quenched the two films, and PET-MAD relaxed them, and then, with every mass set to 25 u, melted the middle of the stack at 5000 K, held it at 3200 K for 4.5 ps, cooled it to 1400 K in 9 ps and then to 100 K, and relaxed it. r²SCAN at 500 eV (PAW, Γ point, dipole correction) then relaxed it for up to 12 steps, towards 0.12 eV/Å. Atoms tagged 0 stayed where the potentials put them, and those tagged 2 moved as one body. The undoped stacks' and crystalline oxides' values were calculated beforehand in the DFT code, with the same PAW files. A threshold shift is the vacuum step of a blank, which is the same stack with a layer of HfO₂, less this stack's. The blank's layer has as many cations as this one. What HSE06 adds to the blank is taken from a blank with eight. No cell was tested for whether bonds still join the silica to the hafnia.", "check_against_measurements": "At this dose the method failed its check. With La, Al and Y, mean shifts from the blank were 0.165 V off, where predicting no shift gives 0.166, though the three came out in the measured order. From the stack with no layer, which wasn't the check's zero, they were 0.05 V off. The measured values were interpolated or scaled from other doses, and the other elements and quantities are unchecked at this one. No measured shift was compared for Li. No measured shift was compared for Sn.", "limits": "There is no silicon channel, gate metal or fixed charge, and the layer was put at the interface by hand. The potentials have no explicit long-range electrostatics. PET-MAD's energies favour large dipoles more than r²SCAN's do, so it probably exaggerates differences between layers. The slab's free faces can set its gap. The melt's height is fixed by an assumed volume for each oxide, which the added thickness mostly repeats.", "note": "This is one small glass. Its step scatters from glass to glass by 0.6 to 1.2 V, depending on the layer, so only the mean of many is a prediction. A state's shares are as the DFT code divides it among the atoms, and another division would give other shares.", "zero_of_the_shifts": "The blank only adds HfO₂ to HfO₂, which should shift nothing, yet its vacuum step lies 0.21 ± 0.05 V from that of the stack with no layer, for an unknown cause. So the zero of these shifts is unsure by about that much, and those from the blank were mostly more negative than the measured ones.", "threshold_shift_of_all_cells_V": {"mean": -0.306, "standard_error": 0.077, "cells": 124, "mean_from_the_stack_with_no_layer": -0.094}, "r2SCAN": {"vacuum_step_hafnia_less_silica_eV": -2.487, "slab_gap_eV": 4.049, "highest_filled_state_shares": {"O": 0.95, "Si": 0.02, "Hf": 0.02, "Sn": 0.0, "Li": 0.01}, "lowest_empty_state_shares": {"O": 0.39, "Si": 0.0, "Hf": 0.59, "Sn": 0.01, "Li": 0.0}, "threshold_shift_V": 1.368, "largest_force_left_eV_per_angstrom": 0.115, "dopants": {"Li": {"effective_coordination_number": 3.46, "oxygen_bond_angstrom": 1.989, "share_of_its_oxygens_on_Si": 0.0, "share_of_its_oxygens_on_Hf": 1.0}, "Sn": {"effective_coordination_number": 4.8, "oxygen_bond_angstrom": 1.994, "share_of_its_oxygens_on_Si": 0.22, "share_of_its_oxygens_on_Hf": 0.67}}, "Si_O_Si_bridges": 45, "oxygens_on_one_Si": 6, "O_O_bonds": 0}, "HSE06_on_that_structure": {"vacuum_step_hafnia_less_silica_eV": -2.65, "slab_gap_eV": 5.11}, "structure_from_the_learned_potentials": {"cell_angstrom": [10.5, 10.5, 27.0], "elements": "O O O O Si O O Si O O O Si O O Si O O Si O O O O O O O O O O Si O Si O Si O O Si O Si O O O O Si O Si O O Si O O Si Si Si O O Si O O O O O Si Si O Si Si O Si Si Si O O O O O O O O O O O Hf Hf O Hf Hf O O O O O O O O O O O O O Hf O Hf O Hf O O O Hf O O O O Hf O O O O O Hf O Hf O Hf Hf Hf Hf Hf Hf Hf Hf O O O Hf Hf O O Hf O O O Hf O Hf Sn Li Sn O O O O O Li", "tags": "101111010100111100110011010010011000100010010101010101110000000101001001112111112221212111222121222222121211122211112212112111112122122222221112111111111", "positions_angstrom": [[0.985, 1.993, 9.532], [8.316, 8.392, 5.181], [4.34, 8.829, 16.383], [1.786, 0.329, 11.783], [1.608, 3.621, 12.409], [8.858, 5.049, 12.161], [6.318, 6.711, 5.002], [3.961, 3.628, 10.27], [1.421, 1.264, 5.256], [6.514, 0.814, 9.925], [6.534, 1.057, 5.681], [5.37, 5.598, 5.694], [4.389, 9.712, 10.078], [4.112, 4.797, 9.137], [8.734, 8.961, 11.214], [1.06, 4.902, 13.223], [9.181, 1.003, 5.322], [1.27, 0.757, 8.553], [7.86, 10.124, 11.909], [9.069, 1.334, 10.47], [0.269, 9.429, 5.457], [5.67, 9.144, 5.489], [8.378, 7.56, 11.894], [3.485, 7.468, 8.881], [2.613, 5.385, 7.297], [6.819, 5.833, 10.66], [7.86, 4.992, 7.858], [8.038, 2.604, 7.039], [5.508, 5.763, 11.605], [3.978, 0.631, 5.457], [2.709, 4.539, 5.913], [9.219, 6.198, 9.772], [3.796, 8.182, 10.319], [3.137, 3.019, 6.21], [5.168, 0.045, 7.754], [8.206, 8.943, 8.081], [1.307, 9.885, 9.371], [0.126, 0.5, 5.84], [1.202, 4.577, 5.321], [2.591, 0.856, 7.626], [2.521, 3.737, 11.044], [9.595, 8.329, 7.503], [6.825, 8.054, 5.764], [4.638, 7.085, 11.163], [2.78, 1.459, 6.125], [4.269, 2.055, 9.719], [8.992, 4.563, 5.519], [8.325, 6.137, 11.129], [10.44, 6.802, 5.528], [2.441, 2.731, 13.522], [10.389, 5.257, 6.001], [1.313, 9.534, 10.955], [3.793, 6.082, 8.138], [10.329, 9.126, 11.394], [9.473, 3.664, 9.611], [7.604, 1.029, 11.11], [3.939, 5.173, 5.025], [8.042, 10.459, 7.516], [7.034, 8.044, 7.392], [0.086, 0.824, 7.452], [4.993, 6.322, 7.095], [9.786, 8.22, 5.887], [7.77, 4.099, 6.509], [8.247, 8.928, 9.666], [9.235, 4.966, 8.728], [5.026, 0.562, 9.34], [6.305, 4.276, 5.85], [5.329, 0.082, 6.131], [10.203, 2.479, 10.402], [7.97, 1.132, 6.404], [10.423, 5.112, 7.636], [2.4, 8.35, 11.139], [4.962, 5.446, 16.134], [10.216, 3.486, 18.257], [5.754, 7.008, 21.943], [9.85, 6.933, 18.37], [10.085, 1.672, 16.239], [2.508, 4.646, 17.086], [4.529, 0.044, 18.393], [1.644, 7.25, 17.229], [8.517, 1.757, 20.181], [1.797, 8.754, 21.57], [4.383, 0.005, 20.47], [4.956, 4.227, 11.416], [9.63, 3.507, 20.47], [6.607, 5.154, 14.809], [5.795, 5.252, 19.987], [7.754, 2.055, 17.353], [1.743, 10.204, 17.719], [8.324, 3.687, 14.586], [8.196, 7.003, 21.996], [2.944, 0.005, 21.994], [3.268, 5.255, 20.182], [9.822, 0.086, 18.361], [0.503, 7.007, 21.942], [6.983, 10.186, 17.598], [5.754, 3.504, 21.945], [0.546, 8.753, 19.985], [2.945, 3.504, 21.998], [1.796, 5.254, 21.57], [8.196, 0.004, 21.994], [7.049, 8.754, 21.571], [4.79, 0.703, 13.209], [1.797, 1.753, 21.57], [4.532, 6.977, 18.413], [0.545, 5.255, 19.984], [7.418, 4.684, 16.873], [0.356, 8.652, 17.802], [6.928, 7.235, 17.416], [3.267, 1.756, 20.181], [8.519, 8.754, 20.181], [8.516, 5.256, 20.18], [8.963, 3.451, 16.548], [5.479, 3.404, 14.722], [10.287, 4.984, 16.049], [9.547, 8.917, 16.322], [8.195, 3.506, 21.997], [5.795, 1.747, 19.988], [9.644, 5.112, 13.94], [0.544, 1.746, 19.986], [3.908, 3.494, 16.304], [2.303, 10.35, 14.87], [7.047, 1.753, 21.572], [5.643, 8.678, 17.846], [5.957, 5.549, 17.897], [0.817, 5.467, 17.713], [0.775, 1.567, 17.861], [6.281, 1.725, 13.916], [4.382, 3.506, 20.474], [5.958, 1.51, 17.892], [2.945, 7.004, 21.995], [5.795, 8.753, 19.987], [2.517, 2.023, 16.908], [9.633, 0.006, 20.469], [7.048, 5.255, 21.572], [3.267, 8.755, 20.18], [0.504, 3.507, 21.94], [4.382, 7.007, 20.471], [5.755, 0.006, 21.943], [0.503, 0.005, 21.942], [4.878, 1.449, 16.173], [8.612, 0.174, 16.466], [7.549, 0.599, 14.89], [9.633, 7.006, 20.468], [2.863, 0.814, 13.301], [3.444, 7.017, 16.698], [3.337, 0.057, 16.536], [0.246, 2.86, 11.877], [4.96, 3.454, 18.081], [7.138, 2.112, 12.193], [8.268, 6.335, 14.69], [5.836, 5.883, 13.175], [8.558, 7.205, 16.391]]}, "structure_after_r2SCAN": {"cell_angstrom": [10.5, 10.5, 27.0], "elements": "O O O O Si O O Si O O O Si O O Si O O Si O O O O O O O O O O Si O Si O Si O O Si O Si O O O O Si O Si O O Si O O Si Si Si O O Si O O O O O Si Si O Si Si O Si Si Si O O O O O O O O O O O Hf Hf O Hf Hf O O O O O O O O O O O O O Hf O Hf O Hf O O O Hf O O O O Hf O O O O O Hf O Hf O Hf Hf Hf Hf Hf Hf Hf Hf O O O Hf Hf O O Hf O O O Hf O Hf Sn Li Sn O O O O O Li", "tags": "101111010100111100110011010010011000100010010101010101110000000101001001112111112221212111222121222222121211122211112212112111112122122222221112111111111", "positions_angstrom": [[0.988, 1.974, 9.55], [8.316, 8.392, 5.181], [4.531, 8.591, 16.307], [1.767, 0.291, 11.772], [1.701, 3.546, 12.358], [8.896, 4.992, 12.14], [6.318, 6.711, 5.002], [4.015, 3.611, 10.234], [1.421, 1.264, 5.256], [6.54, 0.772, 9.92], [6.534, 1.057, 5.681], [5.37, 5.598, 5.694], [4.407, 9.699, 10.093], [4.146, 4.791, 9.119], [8.737, 8.915, 11.2], [1.214, 4.852, 13.172], [9.181, 1.003, 5.322], [1.27, 0.757, 8.553], [7.878, 10.084, 11.904], [9.086, 1.32, 10.492], [0.269, 9.429, 5.457], [5.67, 9.144, 5.489], [8.401, 7.523, 11.914], [3.501, 7.45, 8.914], [2.613, 5.385, 7.297], [6.841, 5.813, 10.677], [7.86, 4.992, 7.858], [8.038, 2.604, 7.039], [5.537, 5.742, 11.627], [3.978, 0.631, 5.457], [2.709, 4.539, 5.913], [9.237, 6.19, 9.783], [3.824, 8.166, 10.344], [3.137, 3.019, 6.21], [5.168, 0.045, 7.754], [8.206, 8.943, 8.081], [1.323, 9.87, 9.351], [0.126, 0.5, 5.84], [1.202, 4.577, 5.321], [2.591, 0.856, 7.626], [2.563, 3.676, 10.986], [9.595, 8.329, 7.503], [6.825, 8.054, 5.764], [4.67, 7.08, 11.216], [2.78, 1.459, 6.125], [4.322, 2.04, 9.702], [8.992, 4.563, 5.519], [8.349, 6.107, 11.14], [10.44, 6.802, 5.528], [2.517, 2.614, 13.455], [10.389, 5.257, 6.001], [1.321, 9.495, 10.924], [3.793, 6.082, 8.138], [10.334, 9.078, 11.34], [9.477, 3.656, 9.608], [7.62, 0.988, 11.103], [3.939, 5.173, 5.025], [8.042, 10.459, 7.516], [7.034, 8.044, 7.392], [0.086, 0.824, 7.452], [4.993, 6.322, 7.095], [9.786, 8.22, 5.887], [7.77, 4.099, 6.509], [8.208, 8.895, 9.669], [9.235, 4.966, 8.728], [5.05, 0.541, 9.333], [6.305, 4.276, 5.85], [5.329, 0.082, 6.131], [10.206, 2.474, 10.402], [7.97, 1.132, 6.404], [10.423, 5.112, 7.636], [2.417, 8.327, 11.148], [5.158, 5.207, 16.098], [10.42, 3.226, 18.184], [5.986, 6.734, 21.884], [10.063, 6.675, 18.314], [10.275, 1.418, 16.171], [2.711, 4.411, 17.035], [4.733, -0.217, 18.334], [1.821, 6.996, 17.122], [8.748, 1.483, 20.122], [2.028, 8.48, 21.511], [4.615, -0.269, 20.411], [4.97, 4.221, 11.409], [9.862, 3.233, 20.411], [6.769, 4.946, 14.741], [6.026, 4.978, 19.928], [7.96, 1.809, 17.311], [1.942, 9.949, 17.643], [8.497, 3.474, 14.516], [8.428, 6.729, 21.937], [3.176, -0.269, 21.935], [3.499, 4.981, 20.123], [10.032, -0.172, 18.301], [0.735, 6.733, 21.883], [7.182, 9.932, 17.554], [5.986, 3.23, 21.886], [0.778, 8.479, 19.926], [3.176, 3.23, 21.938], [2.028, 4.98, 21.51], [8.427, -0.27, 21.935], [7.28, 8.48, 21.512], [4.844, 0.525, 13.175], [2.028, 1.479, 21.511], [4.738, 6.724, 18.357], [0.776, 4.981, 19.924], [7.622, 4.428, 16.828], [0.559, 8.395, 17.727], [7.126, 6.983, 17.36], [3.499, 1.482, 20.122], [8.75, 8.48, 20.122], [8.748, 4.982, 20.121], [9.152, 3.201, 16.452], [5.65, 3.191, 14.682], [10.484, 4.73, 15.973], [9.734, 8.668, 16.265], [8.427, 3.232, 21.938], [6.026, 1.473, 19.929], [9.788, 4.921, 13.866], [0.776, 1.472, 19.927], [4.112, 3.253, 16.268], [2.447, 10.212, 14.828], [7.279, 1.479, 21.513], [5.835, 8.418, 17.774], [6.165, 5.295, 17.845], [1.006, 5.208, 17.632], [0.96, 1.319, 17.793], [6.372, 1.465, 13.929], [4.613, 3.232, 20.415], [6.174, 1.251, 17.841], [3.176, 6.73, 21.936], [6.027, 8.479, 19.928], [2.733, 1.78, 16.894], [9.865, -0.268, 20.409], [7.279, 4.981, 21.513], [3.499, 8.481, 20.121], [0.736, 3.233, 21.88], [4.614, 6.733, 20.412], [5.986, -0.268, 21.884], [0.735, -0.269, 21.883], [5.093, 1.205, 16.103], [8.802, -0.075, 16.406], [7.707, 0.368, 14.863], [9.864, 6.732, 20.409], [2.922, 0.694, 13.247], [3.627, 6.749, 16.586], [3.534, -0.182, 16.467], [0.275, 2.855, 11.88], [5.169, 3.196, 18.033], [7.142, 2.038, 12.216], [8.436, 6.123, 14.674], [5.916, 5.793, 13.2], [8.753, 6.974, 16.354]]}, "run_times": ["melt and quench of 2 cells with the learned potential PET-MAD, 64 runs (153 atoms): 2,410 to 6,810 s each on 4 vCPUs (AMD EPYC, Intel Xeon).", "r²SCAN relaxation, 128 runs (153 atoms): 100 to 807 s each on 16 vCPUs (AMD EPYC, Intel Xeon).", "HSE06 single point, 4 runs (153 atoms): 536 to 932 s each on 16 vCPUs (AMD EPYC, Intel Xeon)."]}